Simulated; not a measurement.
{"formula": "DyRh3B2", "space_group": "P6/mmm", "property": "surface energy and work function", "of": {"face": "(1 1 -2 1)", "terminations": ["Rh, with DyRh2B2 at 1.02 Å beneath it as cut", "DyRh2B2, with Rh at 1.02 Å beneath it as cut"]}, "method": {"name": "r²SCAN on a slab", "program": "our DFT code", "known_error": "In our r²SCAN tests, work functions were 0.2 eV too low on average and up to 0.7 (37 faces of 16 crystals), and five elements' mean surface energies within 21% of measurement; compounds' are untested."}, "notes": ["The surface stress is rough: in our test on one face of a metal, it went from 0.8 to 1.9 N/m with the mesh and the thickness.", "The slab's two sides differ, so its energy and stress are their means, and any pair of numbers is in the order of the terminations.", "The slab is bare and stoichiometric. A learned potential (PET-OMat) chose its cut and starting positions, from which r²SCAN relaxed it, with its middle held. A reconstruction may have been missed, and no other thickness was tried.", "The remaining notes are on the crystal's structure and ground state.", "Dy is calculated as trivalent, with its 4f electrons held in the core, so their moment and levels are left out. Its PAW file is pslibrary's, regenerated with an added f projector that was set by agreement with VASP."], "structure": {"cell": {"a": 5.385, "c": 3.112}, "sites": [["Dy", "1a", 0, 0, 0], ["Rh", "3g", 0.5, 0, 0.5], ["B", "2c", "1/3", "2/3", 0]], "relaxed_in": "r²SCAN", "starting_structure": "a calculated one from the Materials Project", "slab": {"atoms": 36, "thickness_A": 12.2, "surface_cell": {"a": 6.22, "b": 6.22, "gamma": 97.2}}}, "values": {"mean_surface_energy_J_per_m2": 1.94, "work_function_eV": [4.21, 4.29], "mean_tensile_surface_stress_averaged_over_directions_N_per_m": 2.4, "outer_atoms_move_out_from_slab_middle_A": [{"Rh": -0.24}, {"B": 0.04, "Dy": -0.07, "Rh": -0.2}]}, "ground_state": {"method": "r²SCAN", "program": "our DFT code", "energy_above_hull_meV_per_atom": 0, "magnetic_order_without_4f_moments": "none"}, "notes_on_the_results": {"notes": ["The cut breaks 20.8 Dy–Rh (3.11 Å), 18.2 Rh–Rh (2.69 to 3.11 Å), 15.6 Rh–B (2.20 Å), 10.4 Dy–B (3.11 Å) and 2.6 Dy–Dy (3.11 Å) bonds per nm², for the two new faces together.", "Another cut of this face gives 1.93 J/m²."]}, "run_times": {"this_property": ["The learned potential PET-OMat, first guess at the structure, which DFT may not use (6 atoms): 9 s on 4 vCPUs (AMD EPYC).", "The learned potential PET-OMat, screening and relaxations of candidate slabs, 3 runs (at most 112 atoms): from 33 s (1 face) to 2.9 min (11 faces) on 16 vCPUs (Intel Xeon), summing to 4.6 min.", "Our DFT code, r²SCAN relaxation in a fixed cell, 6 runs (cell with vacuum): from 22 s (18 atoms, 84 k-points, 4 steps) to 1.9 min (72 atoms, 20 k-points, 7 steps) on 16 vCPUs (AMD EPYC), summing to 7.6 min.", "Our DFT code, r²SCAN single point, 8 runs: from 21 s (12 atoms, 1,386 k-points) to 2.5 min (60 atoms, 66 k-points, cell with vacuum) on 16 vCPUs (AMD EPYC), summing to 10 min.", "Our DFT code, r²SCAN single point, 2 runs (6 atoms): 46 s (2,592 k-points) and 49 s (2,772 k-points) on 4 vCPUs (AMD EPYC).", "Together these used 6.1 vCPU-hours.", "These runs were for 6 cuts of its faces together."]}}